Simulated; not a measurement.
{"formula": "Rb", "space_group": "Im-3m", "property": "relaxed structure and ground state", "method": {"name": "PBE+D3", "program": "dft", "in_general": "The crystal is relaxed with density functional theory in a plane-wave PAW code, using PBE+D3, with spin. That is PBE, a GGA functional, with the D3(BJ) correction for dispersion forces. DFT starts from a learned potential's guess (PET-MAD or PET-OMat) where that lies near the starting structure, and from the starting structure too where the guess goes far. A few collinear magnetic orders are tried wherever a moment survives, and the relaxation keeps the starting symmetry unless such an order lowers it. All this is at 0 K, for perfectly ordered crystals, without zero-point energy, spin–orbit coupling or a Hubbard U."}, "values": {"volume_Å3_per_atom": 85.6, "density_g_per_cm3": 1.66, "formation_energy_eV_per_atom": 0.0, "band_gap_eV": 0.0, "magnetic_order": "none"}, "structure": {"cell": {"a": 5.553}, "sites": [["Rb", "2a", 0, 0, 0]], "relaxed_in": "PBE+D3", "starting_structure": "a measured one from the Crystallography Open Database", "before_relaxation": {"space_group": "Im-3m", "cell": {"a": 5.609}, "sites": [["Rb", "2a", 0, 0, 0]]}}, "measured": ["Measured at 77 K: a = 5.609 Å (Kelly and Pearson, Canadian Journal of Physics, 1955; COD 9012877). The relaxed volume is 3.0% smaller."], "notes_on_the_results": {"notes": ["Relaxed Rb: space group Im-3m, 1 atom in the primitive cell, 85.60 Å³ per atom, 1.66 g/cm³", "Neighbours: Rb has 8 Rb at 4.81 Å [cube].", "Formation energy: 0.000 eV per atom, from bcc Rb (space group Im-3m).", "Magnetism: no moments survive from a start with parallel spins.", "Band gap (PBE+D3): none, so it is a metal. The density of states at the Fermi level, averaged over about 0.1 eV, is 0.89 per eV per atom."]}, "run_times": {"this_calculation": ["PBE+D3 single point (1 atom, 5×5×5 k-mesh, spin-polarised): 3 s on 4 vCPUs (AMD EPYC).", "PBE+D3 relaxation, 2 runs (1 atom): 4 s (10×10×10 k-mesh, 6 steps) and 5 s (14×14×14 k-mesh, 4 steps) on 4 vCPUs (AMD EPYC).", "PBE+D3 single point with band energies (1 atom, 8×8×8 k-mesh, bands at 107 k-points): 2 s on 4 vCPUs (AMD EPYC).", "s-dftd3, D3 dispersion energies at several volumes (1 atom): 1 s on 4 vCPUs (AMD EPYC).", "Together these used 60 vCPU-seconds."]}}